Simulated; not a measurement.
{"formula": "NaBC6H3F5", "space_group": "P2_1", "property": "effective masses", "method": {"name": "r²SCAN+rVV10 without spin–orbit coupling or phonons, as the bare bands' conductivity masses, averaged over each edge's carriers at 300 K", "program": "The DFT code and BoltzTraP2 26.3.1", "known_error": "We have no test on bands as narrow as its holes', whose masses depend strongly on the functional, and whose real carriers often hop as small polarons, while in our tests the electrons' masses of 12 semiconductors were 8% off HSE06's."}, "notes": ["The layers lie in the ab plane.", "A carrier's mass is the harmonic mean over directions.", "The distance to the next band is the least at one k-point, among the states within 0.1 eV of the edge.", "Coordinates of k are in the reciprocal axes of the conventional cell.", "The remaining notes are on the crystal's structure and ground state.", "The gap in r²SCAN+rVV10 is typically 20 to 30% too narrow, by our tests."], "structure": {"cell": {"a": 4.5, "b": 6.14, "c": 12.531, "beta": 89.49}, "sites": [["Na", "2a", 0.2062, 0, 0.4115], ["B", "2a", 0.2924, 0.2337, 0.5954], ["C", "2a", 0.2518, 0.8872, 0.7214], ["C", "2a", 0.3204, 0.5354, 0.1425], ["C", "2a", 0.3299, 0.7601, 0.8084], ["C", "2a", 0.3765, 0.088, 0.6976], ["C", "2a", 0.4109, 0.6548, 0.23], ["C", "2a", 0.451, 0.3344, 0.1234], ["H", "2a", 0.0505, 0.1804, 0.5605], ["H", "2a", 0.2872, 0.4265, 0.6193], ["H", "2a", 0.4818, 0.212, 0.5246], ["F", "2a", 0.0331, 0.8066, 0.6577], ["F", "2a", 0.1119, 0.6101, 0.0774], ["F", "2a", 0.1947, 0.5712, 0.8284], ["F", "2a", 0.2746, 0.8501, 0.2444], ["F", "2a", 0.3685, 0.2152, 0.0404]], "relaxed_in": "r²SCAN+rVV10", "starting_structure": "a measured one from the Crystallography Open Database"}, "values": {"electron_mass_mₑ": 0.73, "electron_masses_by_direction_mₑ": {"along b": 0.64, "at 23° from a": 0.69, "at 4° from [10−1]": 0.89}, "electron_mass_within_layers_mₑ": 0.68, "electron_density_of_states_mass_mₑ": 0.71, "effective_density_of_conduction_states_at_300_K_per_cm3": 1.5e+19, "conduction_bottom_at": "Γ", "distance_to_the_next_conduction_band_eV": 0.49, "hole_mass_mₑ": 4.5, "hole_masses_by_direction_mₑ": {"at 2° from the normal to the bc plane": 1.9, "along b": 12, "at 2° from c": 15}, "hole_mass_within_layers_mₑ": 3.3, "hole_density_of_states_mass_mₑ": 6.4, "effective_density_of_valence_states_at_300_K_per_cm3": 4e+20, "valence_top_at": "zone-boundary point k = (0.5, 0, 0)", "distance_to_the_next_valence_band_eV": 0.0}, "ground_state": {"method": "r²SCAN+rVV10", "program": "dft", "energy_above_hull_meV_per_atom": 727, "magnetic_order": "none"}, "notes_on_the_results": {"notes": ["The remaining notes are on the crystal's structure and ground state.", "Its volume ends 8% smaller than in the measured structure from which it began. The calculation leaves out thermal and zero-point expansion."]}, "run_times": {"this_property": ["r²SCAN+rVV10 single point with band energies, 5 runs (32 atoms, 30 k-points): from 18 s (bands at 53 k-points) to 52 s (bands at 320 k-points) on 16 vCPUs (AMD EPYC), summing to 3.0 min.", "BoltzTraP2, band interpolation and Boltzmann transport (32 atoms, 5 bands, 542 irreducible k-points): 6 s on 4 vCPUs (AMD EPYC).", "Together these used 49 vCPU-minutes."]}}